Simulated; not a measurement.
{"property": "adsorption energy", "adsorbate": "acetone", "adsorbate_name": "acetone", "adsorbate_formula": "C3H6O", "surface": "TiN(111), with a full layer of O in the places of the next N", "series": ["Adsorption of aldehydes and ketones on TiN(111), with a full layer of O in the places of the next N, changing the groups on the carbonyl", "Adsorption of acetone on TiN(111), changing how the surface is ended"], "definition": "The energy of the slab with one adsorbate, less those of the relaxed clean slab and the free adsorbate, so that a negative one means binding. It has no zero-point, thermal or spin–orbit term.", "method": "Plane-wave PAW DFT, with a dipole correction and Gaussian smearing of 0.2 eV, extrapolated to none. r²SCAN+rVV10 relaxed the slabs at a cutoff of 570 eV with a shifted 2×2 mesh, and their energies are single points with a shifted 3×3 mesh. rev-vdW-DF2 and vdW-DF2 each relaxed the lowest structure and its references again, with no search of its own (so a looser form may be lower in it) and with the slab scaled to its own lattice, at 510 eV (570 for vdW-DF2). The free adsorbate is in a box, at Γ with 0.01 eV of smearing, relaxed from a conformer that the learned potential OrbMol chose. The DFT code's cutoffs are the middle of a smooth edge, and its single points have its search for lower electronic states. The slab's runs have no spin.", "slab": "The slab was cut from the bulk crystal, with 7 atomic layers, of which 4 are Ti. The lowest 3 are held at the bulk's places. A held layer of O covers its back. Its cell has 48 Ti, 36 N and 24 O, and one adsorbate on one side, which is 1.08 per nm².", "search": "The learned potential PET-MAD with D3 and another learned potential proposed poses from 240 starts and 48 further moves. DFT took a few steps in 10 trials, and went on to relax 5. The search was for the whole molecule, and didn't look for its reactions, whose products may lie much lower. Starts were put in contact, so a barrier may lie between the gas and a structure here.", "known_errors": "This sort of face wasn't checked against measurements. On others r²SCAN+rVV10 mostly bound small adsorbates too strongly, with mean errors of 23% for atoms, radicals and CO on bare metals, 31% for other molecules there and 41% on bare conducting compounds. Against the RPA on its own structures, on Cu, Ru, Mo and TiN, r²SCAN+rVV10 bound molecules more strongly by 0.42 eV on average (44%, in 38 cases), and atoms and radicals by 0.45 eV (12%, in 17). rev-vdW-DF2 did so by 21% and 13%. In 70 random cases, two searches that were at least as thorough as this one differed by over 0.05 eV in five (by up to 1.2 eV, or about 50%), and in a sixth only one of them found a minimum with the molecule whole. So a lower structure is missed in a few per cent or more. In 25 cases, 1.3 to 2 times the area moved the energy by 0.02 eV on average (1%), and 0.19 at most. On ten metallic faces two more held layers moved CO's and O's energies by 0.06 eV on average (2%), and by 0.13 at most.", "notes": ["The full, ordered layer is an idealised ending."], "adsorption_energy_eV": {"r²SCAN+rVV10": -0.75, "rev-vdW-DF2": -0.66, "vdW-DF2": -1.27}, "agreement": "The 3 functionals agree on the sign. They span 0.61 eV, or 81% of r²SCAN+rVV10's value.", "in_r²SCAN+rVV10": {"geometry": {"about": "A bond here is a distance within 0.4 Å of the sum of two covalent radii, or 0.3 Å with H.", "binding": "Its O is bonded to 1 Ti of the surface. Within the slab 3 Ti–N bonds opened.", "bonds_to_the_surface": {"adsorbate O (which had bonds to 1 C) to surface Ti (which had 3 N and 3 O among its neighbours)": {"ang": [1.96], "bond_index_ICOBI": [0.54]}}, "height_of_its_lowest_O_over_the_outermost_O_ang": 2.5, "its_most_changed_bonds_free_and_adsorbed_ang": {"C–O": [[1.21, 1.258]], "C–C": [[1.509, 1.477], [1.509, 1.483]]}, "largest_move_in_the_slab_but_for_H_ang": {"Ti": 1.52}, "shortest_distance_to_its_periodic_images_ang": 7.63}, "parts_of_the_energy_eV": {"straining_the_slab": 1.47, "straining_the_adsorbate": 0.14, "joining_the_two_in_those_shapes": -2.36}, "rVV10's_term_within_the_whole_eV": -0.15, "bader_charges_e": {"net_on_the_adsorbate's_atoms": 0.0, "at_its_closest_bonds_before_and_after": {"adsorbate O (which had bonds to 1 C)": [-1.19, -1.23], "surface Ti (which had 3 N and 3 O among its neighbours)": [2.09, 2.2]}}, "dipole_of_the_free_adsorbate_debye": 3.07, "work_function_clean_and_covered_eV": [5.64, 3.0], "d_band_centre_of_the_clean_site_from_the_fermi_level_eV": {"Ti": 0.69}, "other_relaxed_structures": [{"binding": "Its O is bonded to 1 Ti of the surface. Within the slab 3 Ti–N bonds opened.", "closest_bonds": ["adsorbate O (which had bonds to 1 C) to surface Ti (which had 3 N and 3 O among its neighbours), 1.98 Å"], "energy_from_the_same_zero_eV": -0.72}, {"binding": "No atom of it is within bonding distance of the surface, and it has no ordinary hydrogen bond.", "energy_from_the_same_zero_eV": -0.4}], "structure": {"about": "In Å, from the slab's nearest atom, with z along the outward normal.", "cell_ang": [[10.347, 0.0, 0.0], [-5.174, 8.961, 0.0], [0.0, 0.0, 30.0]], "adsorbate": ["C -0.91 -0.20 4.20", "C -1.11 -0.46 2.75", "C -2.30 -1.18 2.27", "O -0.23 -0.03 1.95", "H -1.75 0.39 4.58", "H -0.93 -1.15 4.74", "H 0.03 0.32 4.38", "H -2.83 -0.59 1.52", "H -2.97 -1.44 3.09", "H -1.99 -2.09 1.74"], "nearest_atoms_of_the_slab": ["Ti 0.00 0.00 0.00", "O -3.45 0.01 -0.57", "O -0.88 -1.51 -0.47", "O -3.45 -2.99 -0.59", "O -0.88 1.52 -0.46", "O 1.76 0.01 -0.43", "Ti -2.57 -1.45 -1.63", "O -0.87 -4.48 -0.59", "Ti -2.56 1.47 -1.61", "Ti -5.16 0.02 -1.46", "N 0.89 1.54 -2.80", "N -1.77 0.01 -2.81", "N 0.89 -1.53 -2.80"]}}, "as_the_other_functionals_relaxed_it": {"rev-vdW-DF2": {"lattice_longer_by_percent": 0.1, "bond_from_its_O_to_Ti_ang": 1.97}, "vdW-DF2": {"lattice_longer_by_percent": 2.5, "bond_from_its_O_to_Ti_ang": 2.0}}, "orbital_levels_from_the_vacuum_eV": {"about": "An empty level within 1.2 eV of the vacuum is left out.", "r²SCAN+rVV10": {"free_adsorbate": {"highest_filled": -5.9, "lowest_empty": -1.28}}}, "runs_below": "They are those on the slab with its adsorbate, and any that ran out of memory. The references' had like inputs, and are left out with their warnings. The first steps were stopped after six on purpose, which the DFT code can call a failure.", "run_times": ["relaxations with a learned potential, and not DFT (118 atoms): 35 s on one shared H100.", "search for poses with the learned potential PET-MAD-S 1.6.0 and D3 (118 atoms): 769 s on 16 vCPUs (Intel Xeon).", "r²SCAN+rVV10 first steps from several poses in the DFT code, 3 runs (118 atoms): 922 to 1,795 s each on 8 vCPUs (AMD EPYC, Intel Xeon).", "r²SCAN+rVV10 relaxation, 5 runs (118 atoms): 74 to 832 s each on 8 vCPUs (AMD EPYC, Intel Xeon).", "run in the DFT code that needed more memory, 2 runs: 467 to 558 s each on 8 vCPUs (AMD EPYC).", "r²SCAN+rVV10 single point (118 atoms): 629 s on 16 vCPUs (Intel Xeon).", "r²SCAN+rVV10 single point, 4 runs (118 atoms): 623 to 1,379 s each on 8 vCPUs (AMD EPYC, Intel Xeon).", "rev-vdW-DF2 relaxation (118 atoms): 239 s on 8 vCPUs (Intel Xeon).", "rev-vdW-DF2 single point (118 atoms): 124 s on 8 vCPUs (AMD EPYC).", "vdW-DF2 relaxation (118 atoms): 411 s on 8 vCPUs (AMD EPYC).", "vdW-DF2 single point (118 atoms): 293 s on 8 vCPUs (Intel Xeon)."]}